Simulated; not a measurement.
{"title": "Br• taking H from (*C)₂(*CH)CH, on diamond(100)-(2×1), with one H on each dimer atom", "sort": "abstraction by a radical", "process": "chemical etching, by neutral molecules or atoms in a vacuum, with no ions, light or solvent", "equation": "(*C)₂(*CH)CH + Br(g) → (*C)₂(*CH)C• + HBr(g)", "notation": "A star marks an atom that is bound to the rest of the solid, a dot a dangling bond, and (g) one molecule or atom in the gas.", "surface": "diamond(100)-(2×1), with one H on each dimer atom.", "molecules": ["Br, bromine atom"], "series": [{"series": "A radical takes an atom from the surface (the surface: diamond(100)-(2×1), with one H on each dimer atom; the site: 1; the bond: to H; the atom's end groups: H; the atom's bonds to the solid: 3)", "what_changes": "the etchant", "here": "Br"}, {"series": "A radical takes an atom from the surface (the etchant: Br; the atom's end groups: H; the atom's bonds to the solid: 3; the kind of bond: an end group's)", "what_changes": "the surface and its site", "here": "diamond(100)-(2×1), with one H on each dimer atom; site 1; (*C)₂(*CH)CH; bond to H"}], "method": {"slab": "The slab was cut from the bulk crystal, with 8 atomic layers and a back of H-ended dimers. The lowest 3 layers and their H are held. For this record DFT relaxed all but the 64 held atoms of the slab's 160 (C₁₂₈H₃₂), in a periodic cell of 10.06 by 10.06 Å at 90° (1.01 nm²) that is 22.5 Å high.", "dft": "Plane-wave PAW DFT, with a cutoff of 510 eV (around which the plane waves fade out), a 2×2 mesh of k-points shifted from Γ by 0.5 and 0.5 of a step, Gaussian smearing of 0.01 eV and a dipole correction. Each gas is one molecule in a box, at the same cutoff. Structures were converged on r²SCAN+rVV10's own forces, to 0.03 eV/Å unless a doubt says otherwise, by our optimiser, in which a learned potential only chooses the next point. Each energy is then a single point with a search for lower electronic states, magnetic ones included. The values in HSE06-D3(BJ), rev-vdW-DF2 and RPBE are such single points on r²SCAN+rVV10's structures, and not those methods' own minima or saddles. RPBE has no dispersion term, so can put a state that dispersion binds, as it does a large adsorbed molecule, far too high.", "search": "Paths were searched with the potential PET-MAD (PET-MAD-S 1.6, learned from r²SCAN without spin), with D3(BJ) added. From 1 choice of reacting atoms it relaxed 80 poses with the bonds half made, tried to climb from 2 of them to saddles, and drove the bonds from 10 other starts, and found 10 paths, repeats included. One of the lowest paths was then tried in DFT. A lower path, or another reaction altogether, may exist. Any barrier between the gas and the path's start wasn't searched for in DFT. Beside those counts, a second search from 22 new starts, with another learned potential, offered DFT no further path. The lowest product was also sought by a second search, from new starts.", "clusters": "A value “on a cluster” is the slab's in HSE06-D3(BJ), plus the named method's less HSE06-D3(BJ)'s on C4H10Br, which is cut from each structure around the reacting atoms, with H on its 8 cut bonds. A gas is its own cluster. Those runs are the DFT code's, all-electron and scalar-relativistic, with the functionals in x2c-TZVPPall with added diffuse functions, and with no counterpoise correction. CCSD(T) is on restricted Hartree–Fock orbitals, with a frozen core and frozen natural orbitals, in x2c-TZVPPall, and MP2 adds the step to x2c-QZVPPall with diffuse functions, without extrapolating. Whatever the cluster leaves out, such as most of a molecule's binding by dispersion, stays the hybrid's. As a test of the cut, the change from r²SCAN+rVV10 to HSE06-D3(BJ) in the reaction energy differs by 0.00 eV between cluster and slab, or 1% of that value.", "zero_point_terms": "They are harmonic, from the vibrations of 7 atoms at and around the reacting bonds, with all the others held.", "warnings": "The optimiser's points go through the program's interface for dynamics, which can warn of a trajectory's energy whenever the search jumps to an unrelated structure. A real change of electronic state at a given structure shows against its single point, and is then listed as a doubt."}, "known_errors": ["For five abstractions of H from silanes and germane by H or Br atoms in the gas, whose measured activation energies are 0.03 to 0.22 eV, r²SCAN+rVV10 and HSE06-D3(BJ) gave no barrier, and CCSD(T) on r²SCAN+rVV10's paths was 67% too low, so all missed our mark.", "In a random 44 steps with a whole barrier, a harder search from another seed moved that by a mean 0.04 eV (3%), and lowered no highest saddle by over 0.05 eV, but in two it found only a barrier 0.3 or 0.5 eV (5 or 48%) higher. Of eight with a partial or stray path, it lowered one by 1.05 eV (75% of those barriers' mean). Of 11 with no barrier, it gave a saddle in one. ", "Energies are electronic ones, extrapolated to no smearing, with no zero-point, thermal or entropy terms and no spin–orbit coupling. They hold for this slab and coverage, and the slab's size wasn't varied for this case."], "doubts": ["Semilocal DFT spreads an unpaired electron too widely, which usually lowers a radical's barriers, and can remove them.", "Spin–orbit coupling is left out. It lowers a free halogen atom more than a bound one, so energies from the gas are too low, slightly for Cl and most for I.", "Some of these results are doubtful; see the notes after them."], "reacting_bonds": {"mechanism_searched": "The radical takes H from C, and leaves with it.", "site_and_mechanism": "directly", "bonds_to_form": ["Br161–H145"], "bonds_to_break": ["C113–H145"]}, "outcome": "No saddle was found. The atoms were dragged into the product's bonding, and fell out of it when they were let go. So as far as it was followed, the step needs only the rise to the products apart. The rest of the way to the gas wasn't calculated.", "values": [{"quantity": "rise with no saddle", "definition": "The energy of the products apart less that of the path's start. r²SCAN+rVV10 found no saddle on the way. The other methods didn't test for one.", "eV": {"r²SCAN+rVV10": 1.32, "CCSD(T) on a cluster": 1.23, "HSE06-D3(BJ)": 1.23, "rev-vdW-DF2": 1.46, "RPBE": 1.08, "ωB97M-V on a cluster": 1.32}, "agreement": "The slab's 3 methods with dispersion span 0.23 eV, or 17% of r²SCAN+rVV10's value.", "zero_point_term_to_add_eV": {"r²SCAN+rVV10": -0.15}}, {"quantity": "adsorption energy", "definition": "The energy of the path's start less that of the reactants apart. It's negative where the gas binds, before it reacts. Only places near the reacting sites were searched.", "eV": {"r²SCAN+rVV10": -0.77, "CCSD(T) on a cluster": -0.41, "HSE06-D3(BJ)": -0.54, "rev-vdW-DF2": -0.83, "RPBE": -0.52, "ωB97M-V on a cluster": -0.43}, "agreement": "The slab's 3 methods with dispersion agree on the sign, and span 0.29 eV, or 38% of r²SCAN+rVV10's value. RPBE, without dispersion, has the same sign as r²SCAN+rVV10.", "zero_point_term_to_add_eV": {"r²SCAN+rVV10": -0.02}}, {"quantity": "reaction energy", "definition": "The energy of the products apart less that of the reactants apart. It's negative where the step releases energy. The surface after was relaxed from this path's end, and may not be in its lowest form.", "eV": {"r²SCAN+rVV10": 0.55, "CCSD(T) on a cluster": 0.83, "HSE06-D3(BJ)": 0.69, "rev-vdW-DF2": 0.63, "RPBE": 0.56, "ωB97M-V on a cluster": 0.88}, "agreement": "The slab's 3 methods with dispersion agree on the sign, and span 0.14 eV, or 25% of r²SCAN+rVV10's value. RPBE, without dispersion, has the same sign as r²SCAN+rVV10.", "zero_point_term_to_add_eV": {"r²SCAN+rVV10": -0.18}}], "notes": ["A separate search over sites and conformers found no product of this equation alone that lies more than 0.05 eV below this path's."], "states": {"about": "All of these are r²SCAN+rVV10's, unless a key names another method. An atom's number is its place in the cell, and a bonded neighbour is any atom within about 1.3 times the sum of the covalent radii, which at a saddle can be a mere contact. Energies count from the surface before the step, with any arriving gas far away. Stiff vibrations are the harmonic ones above 1300 cm⁻¹, of the atoms around the reacting bonds alone. Atoms' moments are Hirshfeld's. A slab's gap and edges are those of the whole thin slab at its k-points, surface states and underside included, so they aren't the material's own. Those points omit Γ, so they can overstate even the slab's gap, and serve only to compare states. Where a molecule has no bound empty level, its LUMO is a state of its box. The dipole is the whole cell's, and is positive where its positive end is on top.", "in_order": [{"state": "the surface before the step", "is": "a minimum", "lengths_Å": {"C113–H145": 1.09}, "stiff_vibrations_per_cm": [3017, 3034], "bonded_neighbours_Å": {"C113": "H145 1.09, C98 1.54, C102 1.54, C116 1.62", "H145": "C113 1.09"}, "bader_charges_e": {"C113": 0.01, "H145": -0.03}, "gap_eV": {"r²SCAN+rVV10": 4.38, "HSE06-D3(BJ)": 4.72}, "band_edges_from_the_vacuum_eV": {"r²SCAN+rVV10": {"highest_filled": -4.65, "lowest_empty": -0.27}, "HSE06-D3(BJ)": {"highest_filled": -5.1, "lowest_empty": -0.39}}, "dipole_e_Å": 0.0}, {"state": "the arriving gas", "is": "an atom of Br", "bonded_neighbours_Å": {"Br161": "none"}, "bader_charges_e": {"Br161": 0.0}, "moments_muB": {"molecule": 1.0, "Br161": 1.0}}, {"state": "the path's start", "is": "a minimum", "energy_eV": -0.77, "lengths_Å": {"Br161–H145": 2.25, "C113–H145": 1.11}, "stiff_vibrations_per_cm": [2714, 3048], "bonded_neighbours_Å": {"C113": "H145 1.11, C98 1.53, C102 1.53, C116 1.62", "H145": "C113 1.11", "Br161": "none"}, "bader_charges_e": {"C113": -0.02, "H145": 0.06, "Br161": -0.4}, "moments_muB": {"cell": 1.0, "Br161": 0.5}, "gap_eV": {"r²SCAN+rVV10": 0.19, "HSE06-D3(BJ)": 0.39}, "dipole_e_Å": -0.91}, {"state": "the path's end", "is": "no minimum, but the point to which the atoms were dragged", "energy_eV": 0.33, "lengths_Å": {"Br161–H145": 1.43, "C113–H145": 2.92}}, {"state": "the surface after the step", "is": "a minimum", "stiff_vibrations_per_cm": [3020], "bonded_neighbours_Å": {"C113": "C98 1.51, C102 1.51, C116 1.59"}, "bader_charges_e": {"C113": -0.09}, "moments_muB": {"cell": 1.0, "C113": 0.65}, "gap_eV": {"r²SCAN+rVV10": 2.61, "HSE06-D3(BJ)": 3.33}, "band_edges_from_the_vacuum_eV": {"r²SCAN+rVV10": {"highest_filled": -4.33, "lowest_empty": -1.72}, "HSE06-D3(BJ)": {"highest_filled": -4.76, "lowest_empty": -1.44}}, "dipole_e_Å": -0.07}, {"state": "the leaving gas", "is": "a molecule of HBr", "lengths_Å": {"Br161–H145": 1.42}, "stiff_vibrations_per_cm": [2637], "bonded_neighbours_Å": {"H145": "Br161 1.42", "Br161": "H145 1.42"}, "bader_charges_e": {"H145": 0.13, "Br161": -0.13}, "homo_lumo_gap_eV": {"r²SCAN+rVV10": 6.8, "HSE06-D3(BJ)": 7.32}}]}, "structures": {"about": "Positions in Å of the reacting groups and the atoms that hold them, with the vacuum along +z. The minima and saddles are r²SCAN+rVV10's. The slab is periodic in its plane, so two bonded atoms may be printed a cell apart.", "the path's start": "C98 6.29 8.74 12.31; C102 8.80 8.74 12.31; C113 7.54 8.37 13.10; C116 7.55 6.75 13.10; H145 7.53 8.81 14.12; Br161 6.93 9.46 16.19", "the surface after the step": "C98 6.29 8.75 12.32; C102 8.80 8.75 12.32; C113 7.55 8.35 13.05; C116 7.55 6.76 13.10"}, "notes_on_the_results": {"doubts": ["In the path's start the gas has no covalent bond to the surface, but has taken 0.4 of an electron from it by Bader's charges, and the gap is only 0.19 eV. Semilocal DFT favours such a transfer, so that state is probably too low."]}, "run_times": ["search for the step's paths with the learned potential PET-MAD and D3(BJ) (161 atoms): 800 s on 16 vCPUs (AMD EPYC).", "starts for a second search with the learned potential PET-MAD and D3(BJ) (161 atoms): 124 s on 8 vCPUs (AMD EPYC).", "searches for saddles and their ends with a learned potential, and not DFT (161 atoms): 19 s on one shared H100.", "r²SCAN+rVV10 relaxation, with the learned potential PET-MAD choosing the steps, 7 runs (159 to 161 atoms): 66 to 1,004 s each on 16 vCPUs (AMD EPYC, Intel Xeon).", "r²SCAN+rVV10 single point, with a search for lower electronic states, 9 runs (159 to 161 atoms): 141 to 600 s each on 16 vCPUs (AMD EPYC, AMD EPYC 9755, Intel Xeon, Intel Xeon 6975P-C, Intel Xeon Platinum 8488C).", "r²SCAN+rVV10 relaxation of a molecule in the DFT code, with the learned potential PET-MAD choosing the steps, 2 runs (1 to 2 atoms): 38 to 67 s each on 8 vCPUs (AMD EPYC, Intel Xeon).", "r²SCAN+rVV10 single point of a molecule in the DFT code, with a search for lower electronic states, 2 runs (1 to 2 atoms): 20 to 63 s each on 8 vCPUs (AMD EPYC, AMD EPYC 9755).", "r²SCAN+rVV10 search for saddles and their ends in the DFT code, with the learned potential PET-MAD choosing the steps (161 atoms): 1,441 s on 16 vCPUs (AMD EPYC).", "search for the lowest product with the learned potential PET-MAD and D3(BJ) (161 atoms): 186 s on 16 vCPUs (AMD EPYC).", "first guesses at the step's saddles with the learned potential PET-MAD and D3(BJ) (161 atoms): 169 s on 16 vCPUs (AMD EPYC).", "relaxations with a learned potential, and not DFT (159 atoms): 10 s on one shared H100.", "checks of the proposed structures with the learned potential PET-MAD and D3(BJ) (161 atoms): 31 s on 8 vCPUs (AMD EPYC).", "rev-vdW-DF2 single point of a molecule in the DFT code, with a search for lower electronic states, 2 runs (1 to 2 atoms): 14 to 55 s each on 8 vCPUs (AMD EPYC).", "RPBE single point of a molecule in the DFT code, with a search for lower electronic states, 2 runs (1 to 2 atoms): 7 to 26 s each on 8 vCPUs (AMD EPYC).", "HSE06-D3(BJ) single point of a molecule in the DFT code, with a search for lower electronic states, 2 runs (1 to 2 atoms): 24 to 38 s each on 8 vCPUs (AMD EPYC, Intel Xeon).", "rev-vdW-DF2 single point, with a search for lower electronic states (160 atoms): 70 s on 16 vCPUs (Intel Xeon).", "RPBE single point, with a search for lower electronic states (160 atoms): 78 s on 16 vCPUs (Intel Xeon).", "HSE06-D3(BJ) single point, with a search for lower electronic states (160 atoms): 19 s on one H100.", "rev-vdW-DF2 single points on 2 structures in the DFT code, with a search for lower electronic states (161 atoms): 369 s on 16 vCPUs (Intel Xeon Platinum 8488C).", "RPBE single points on 2 structures in the DFT code, with a search for lower electronic states (161 atoms): 231 s on 16 vCPUs (AMD EPYC 9755).", "HSE06-D3(BJ) single points on 2 structures in the DFT code, with a search for lower electronic states (161 atoms): 35 s on one H100.", "r²SCAN+rVV10 force constants by finite differences in the DFT code, 3 runs (159 to 161 atoms): 399 to 1,433 s each on 16 vCPUs (AMD EPYC 9755, Intel Xeon).", "r²SCAN+rVV10 force constants by finite differences in the DFT code, 2 runs (1 to 2 atoms): 27 to 67 s each on 8 vCPUs (AMD EPYC).", "single points of a molecule or a capped cluster in HSE06-D3(BJ), ωB97M-V, r²SCAN+rVV10, in a triple-zeta basis, in the DFT code, 5 runs (1 to 15 atoms): 3 to 153 s each on 8 vCPUs (AMD EPYC, Intel Xeon).", "CCSD(T) of a molecule or a capped cluster in a triple-zeta basis, with MP2 in a quadruple-zeta one, in the DFT code, 5 runs (1 to 15 atoms): 4 to 1,492 s each on 8 vCPUs (AMD EPYC, Intel Xeon)."]}